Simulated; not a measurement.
{"formula": "Sc6Pt5In", "space_group": "Cmmm", "property": "relaxed structure and formation energy", "method": {"name": "r²SCAN", "program": "our DFT code", "known_error": "On alloys and other crystals with few anions or none in our tests, it missed measured formation enthalpies by 0.05 eV per atom and volumes by 1.5% on average. Its competing phases and elements may have used any of our builds. Put on one zero, their energies agreed within 0.13 meV per atom in nine of ten, but about one magnetic run in fifty ended in another state."}, "notes": ["A learned potential took the relaxation's first steps, and DFT finished it. No distortion of lower symmetry was looked for, except any that an order of spins or orbitals brings, so the crystal may be unstable against one.", "The values with spin–orbit coupling rest on a further run, with no atom moved. All the others leave it out. In our tests on six compounds, our DFT code and VASP differed by 0.01 eV per atom on average in the coupling's effect on the formation energy.", "The hull is built from a list of measured and predicted phases of these elements, in the same method. Most of those were relaxed by a learned potential and then loosely by DFT, which in a few left the potential's cell as it was.", "In our tests the cohesive energies of 22 transition metals missed by 0.4 eV per atom on average, and a compound carries its elements' errors in proportion.", "The states at the Fermi level are averaged over about 0.1 eV.", "A label such as Sc1 counts that element's sites, in the structure's order.", "The formation energy is relative to hcp Sc (ferromagnetic in r²SCAN, unlike the real metal; the moments lower that metal by about 40 meV per Sc atom), fcc Pt and tetragonal In.", "Our list of phases has no other structure of this formula, so none was compared."], "values": {"formation_energy_eV_per_atom": -1.164, "energy_above_hull_meV_per_atom": 40, "cohesive_energy_eV_per_atom": 5.75, "band_gap_eV": 0.0, "states_at_fermi_level_per_eV_per_atom": 0.56, "unenhanced_sommerfeld_coefficient_mJ_per_K2_per_mol_of_atoms": 1.31, "density_g_per_cm3": 10.22, "volume_Å3_per_atom": 18.42, "magnetic_order": "none", "formation_energy_with_spin_orbit_eV_per_atom": -1.146, "band_gap_with_spin_orbit_eV": 0.0, "states_at_fermi_level_with_spin_orbit_per_eV_per_atom": 0.52, "dimensions_of_bonding": 3, "is_polar": false, "nearest_neighbours_Å": {"Sc–Pt": 2.74, "Sc–In": 2.94}, "neighbours": {"Sc1": "6 Pt (2 at 2.74, 2 at 2.80 and 2 at 2.88 Å), 2 In at 2.94 Å and 6 Sc (1 at 3.06, 4 at 3.41 and 1 at 3.53 Å)", "Sc2": "7 Pt at 2.77 to 3.07 Å, 1 In at 2.98 Å and 6 Sc at 3.21 to 3.41 Å", "Pt1": "8 Sc (4 at 2.80 and 4 at 2.97 Å) and 2 In at 3.30 Å", "Pt2": "8 Sc (2 at 2.77, 4 at 2.86 and 2 at 2.88 Å) and 6 Pt (2 at 3.26, 2 at 3.32 and 2 at 3.39 Å)", "Pt3": "8 Sc (2 at 2.74, 4 at 2.90 and 2 at 3.07 Å), 2 In at 3.14 Å and 2 Pt at 3.32 Å", "In": "8 Sc (4 at 2.94 and 4 at 2.98 Å) and 6 Pt (4 at 3.14 and 2 at 3.30 Å)"}, "lowest_mixture_of_other_formulas": [{"formula": "ScPt", "space_group": "Cmcm", "share_of_atoms": 0.685, "formation_energy_eV_per_atom": -1.32, "structure_is_from": "OQMD"}, {"formula": "Sc11Pt4In9", "space_group": "Cmmm", "share_of_atoms": 0.222, "formation_energy_eV_per_atom": -0.869, "structure_is_from": "Alexandria"}, {"formula": "Sc3Pt2", "space_group": "P-3m1", "share_of_atoms": 0.093, "formation_energy_eV_per_atom": -1.157, "structure_is_from": "OQMD"}], "energy_above_that_mixture_meV_per_atom": 40}, "structure": {"cell": {"a": 4.689, "b": 14.3, "c": 6.593}, "sites": [["Sc", "4k", 0, 0, 0.232], ["Sc", "8n", 0, 0.3268, 0.249], ["Pt", "2b", 0.5, 0, 0], ["Pt", "4i", 0, 0.1708, 0], ["Pt", "4j", 0, 0.1462, 0.5], ["In", "2c", 0.5, 0, 0.5]], "relaxed_in": "r²SCAN", "before_relaxation": {"source": "a calculated one from the Alexandria database", "space_group": "Cmmm", "cell": {"a": 4.729, "b": 14.388, "c": 6.578}, "sites": [["Sc", "4k", 0, 0, 0.233], ["Sc", "8n", 0, 0.3268, 0.2487], ["Pt", "2b", 0.5, 0, 0], ["Pt", "4i", 0, 0.1685, 0], ["Pt", "4j", 0, 0.1482, 0.5], ["In", "2c", 0.5, 0, 0.5]]}}, "notes_on_the_results": {"notes": ["The ScPt in the mixture lies 15 meV per atom below a measured form, which is in space group Pm-3m (COD 1523662).", "No lower state came from starting with parallel or opposed spins."]}, "run_times": {"relaxation_and_ground_state": ["The learned potential PET-MAD, first guess at the structure, which DFT may not use (12 atoms): 12 s on 4 vCPUs (AMD EPYC).", "Our DFT code, r²SCAN single point, 9 runs (12 atoms): from 9 s (144 k-points, light settings) to 26 s (384 k-points) on 4 vCPUs (AMD EPYC), summing to 2.7 min.", "Our DFT code, r²SCAN single point, 3 runs (spin-polarised, light settings): from 8 s (12 atoms, 144 k-points) to 17 s (24 atoms, 72 k-points) on 16 vCPUs (AMD EPYC), summing to 36 s.", "Our DFT code, r²SCAN relaxation, 2 runs (12 atoms): 12 s (200 k-points, 5 steps) and 19 s (384 k-points, 4 steps) on 16 vCPUs (AMD EPYC).", "Our DFT code, r²SCAN single point with band energies (12 atoms, 192 k-points, bands at 188 k-points): 14 s on 16 vCPUs (AMD EPYC).", "Our DFT code, r²SCAN single point with density of states (12 atoms, 72 k-points, 576-point k-mesh for the density of states): 9 s on 16 vCPUs (AMD EPYC).", "Our DFT code, r²SCAN+SOC single point with density of states (12 atoms, 72 k-points, 576-point k-mesh for the density of states): 39 s on 16 vCPUs (AMD EPYC).", "Together these used 46 vCPU-minutes."]}}